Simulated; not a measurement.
{"formula": "VMo2Cr6", "space_group": "C2/m", "property": "orbital make-up of the electronic states", "method": {"name": "r²SCAN, with Löwdin's projections of the states", "program": "our DFT code", "known_error": "In our tests on 61 crystals, our DFT code and VASP agreed within 0.05 eV on a centre and 1 point on a share nine times in ten, but another choice of orbitals often changes a share by 10 to 60% of itself, and typically moves a centre by 0.1 eV, or by 0.3 for an early metal's d and 0.7 for a metal's p."}, "notes": ["Our DFT code projects the states on free atoms' orbitals, made orthogonal by Löwdin's method, and our own script averages over energy, so counts and shares are approximate.", "A shell's centre is the mean energy of the middle 80% of its filled states, over all its element's atoms, and its marks are the means around their 10% and 90% points. Its count includes its share of the bonds, so a formally empty shell has one too.", "Energies are from the Fermi level, and states are counted down to −17 eV. A shell may have gaps between its marks, so its centre is a mean and needn't be a level. Weight in a distant band can pull a mark far out, and the centre too.", "Densities of states are of both spins, and are converged to about 5%, except beside narrow peaks and in dips. Those at the Fermi level are averaged over about 0.1 eV, so beside a steep edge they take in its tail.", "The rest of the states lies in shells that aren't named, such as most elements' outer s, or in no orbital, as between the atoms. Most metals' empty p shells aren't projected on, so their neighbours' counts and shares take in part of that weight.", "The remaining notes are on the crystal's structure and ground state.", "r²SCAN puts the magnetic metals Cr, Fe and Co too low in energy beside many of their compounds, so one that has been made can seem unstable, most of all where that element is among its competing phases.", "r²SCAN can give a metal moments that are too large, or that the real one lacks, and can choose the wrong order."], "structure": {"cell": {"a": 9.52, "b": 3.005, "c": 9.015, "beta": 108.72}, "sites": [["V", "2a", 0, 0, 0], ["Mo", "4i", 0.3333, 0, 0.7787], ["Cr", "4i", 0.0021, 0, 0.3359], ["Cr", "4i", 0.3317, 0, 0.113], ["Cr", "4i", 0.3346, 0, 0.4436]], "relaxed_in": "r²SCAN", "starting_structure": "a calculated one from the Alexandria database"}, "values": {"filled_shells": {"V 3d": {"electrons_per_atom": 3.9, "centre_eV": -1.6, "lower_mark_eV": -3.5, "upper_mark_eV": -0.4}, "Mo 4d": {"electrons_per_atom": 5.4, "centre_eV": -2.44, "lower_mark_eV": -4.1, "upper_mark_eV": -0.8}, "Cr 3d": {"electrons_per_atom": 5.0, "centre_eV": -2.12, "lower_mark_eV": -3.7, "upper_mark_eV": -0.8}}, "states_at_the_fermi_level_per_eV_per_atom": 0.34, "mean_states_per_eV_per_atom_in_ranges_from_the_fermi_level": {"−1.5 to 0 eV": 1.17, "−0.3 to 0 eV": 0.45, "0 to 0.3 eV": 0.28, "0 to 1.5 eV": 0.74}, "shares_at_the_fermi_level_percent": {"Cr 3d": 41, "Mo 4d": 18, "V 3d": 16, "the rest": 25}, "states_at_the_fermi_level_per_eV_per_atom_of_its_element": {"V 3d": 0.5, "Mo 4d": 0.27, "Cr 3d": 0.21}}, "ground_state": {"method": "r²SCAN", "program": "our DFT code", "energy_above_hull_meV_per_atom": 113, "magnetic_order": "antiferromagnetic"}, "notes_on_the_results": {"notes": ["Within 1.5 eV of the Fermi level the density of states, per eV and atom and averaged over about 0.1 eV, is highest (1.92) at +1.45 eV. Within 1.5 eV of the Fermi level it is lowest (0.22) at +0.45 eV."]}, "run_times": {"this_property": ["Our DFT code, r²SCAN single point with density of states (18 atoms, 192 k-points, 1,408-point k-mesh for the density of states, spin-polarised): 4.2 min on 16 vCPUs (AMD EPYC)."]}}